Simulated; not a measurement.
{"material": "amorphous Sc₀.₇Ge₀.₃O₁.₆₅ on GaN", "family": "amorphous insulators on GaN and silicon carbide", "design": {"channel": "GaN", "host": "Sc", "guest": "Ge", "share": 0.3, "nitrogen": 0}, "what": "one cell of amorphous Sc₀.₇Ge₀.₃O₁.₆₅", "formula": "Sc28Ge12O66", "method": "Quenched from the melt with the learned potential PET-MAD, which also gave the vibrations, and relaxed with its cell in r²SCAN (our DFT code). The gap with vibrations is from one snapshot, so its difference from the gap at rest is noisy. A gap is at Γ. It passes over one filled level for every 20 anions, and up to as many empty ones that are spread over fewer than ten atoms. Our DFT code is version 0.2.0, and VASP is version 6.6.1, in our patched build r10. PET-MAD gives forces in two ways, as the gradient of its energy and by a quicker direct prediction, which needn't agree with it. This cell was quenched with the gradient, and the glasses in the method's own check against measurements with the direct forces. The optical permittivity is from r²SCAN in VASP.", "check_against_measurements": {"summary": "Barriers for holes were compared with 18 photoemission values from three groups, mostly of simple oxides on GaN. A change of insulator within one group's values was 0.63 eV off, against 1.03 eV for predicting no change, but among the metal oxides alone it was hardly better than predicting no change. Barriers for electrons failed the same check (1.6 eV off, no better than no change), and oxynitrides, the interface's own dipole and the other properties are unchecked.", "properties": {"barrier for holes": {"bar": "missed, with an error in a change of 0.63 eV, where 0.5 was allowed and predicting no change gives 1.03", "least_change_taken_as_resolved": "0.65 eV"}}, "failed": {"barrier for electrons": "an error in a change of 1.63 eV, against a bar of 0.50 and 1.60 for predicting no change"}}, "known_limit": "Against 12 measured cases on GaN and SiC, ten of this method's conduction edges were within about 0.8 eV, as often high as low. MgO's was about 3 eV too low, and that of an oxide of Al and Ti 1.5 eV too high. So a change in the barrier for electrons between insulators was no better than predicting none.", "caveats": ["By our own rule, a cell is partly crystallised if its cations' strongest Bragg peak is over half a perfect crystal's. Glassy ones have 0.15 to 0.4 of it, and some lie between.", "The hybrid's gaps of these glasses can miss those of real films by about 2 eV either way. Silica's is 9.9 eV against a measured 8.9 (Afanas'ev and Stesmans, 2000), and MgO's barriers on GaN are 2.3 eV for holes and 0.1 for electrons, against a measured 1.2 and 2.8 (Supardan and colleagues, 2019)."], "quench_ps": 14.4, "partly_crystallised": false, "density_g_cm3": 3.892, "optical_permittivity_zz": 3.731, "gap_ev": {"r2scan": 4.158, "hse06": 5.261, "dielectric_dependent_pbe0": 6.185, "dielectric_dependent_pbe0_with_vibrations": 5.99}, "cations": {"Ge": {"anions_around": 4.167, "median_bond_angstrom": 1.761}, "Sc": {"anions_around": 6.25, "median_bond_angstrom": 2.131}}, "largest_force_left_ev_angstrom": 0.037, "structure_from_learned_potential": {"lattice_angstrom": [[11.081, 0.0, 0.0], [0.0, 11.081, 0.0], [0.0, 0.0, 11.081]], "sites_fractional": [["O", 0.8751, 0.6593, 0.7206], ["Sc", 0.4235, 0.0336, 0.221], ["O", 0.7506, 0.6253, 0.9387], ["O", 0.055, 0.7693, 0.6065], ["Ge", 0.6643, 0.9134, 0.1918], ["Ge", 0.3776, 0.2467, 0.4769], ["Ge", 0.6821, 0.5231, 0.3452], ["Sc", 0.7064, 0.8021, 0.8756], ["Sc", 0.3604, 0.2912, 0.9861], ["Sc", 0.4336, 0.7019, 0.6705], ["O", 0.0906, 0.8435, 0.2516], ["O", 0.6615, 0.8529, 0.695], ["O", 0.5415, 0.0713, 0.6272], ["O", 0.0205, 0.2796, 0.3417], ["O", 0.3218, 0.9648, 0.0625], ["O", 0.3188, 0.7601, 0.5121], ["O", 0.1656, 0.9529, 0.4916], ["Sc", 0.0362, 0.3242, 0.9441], ["O", 0.9519, 0.4425, 0.5563], ["O", 0.537, 0.6291, 0.0518], ["O", 0.4656, 0.1577, 0.0696], ["O", 0.2845, 0.2715, 0.8204], ["O", 0.4969, 0.8574, 0.1942], ["Sc", 0.1625, 0.3195, 0.2143], ["O", 0.9288, 0.1757, 0.0117], ["O", 0.5654, 0.6081, 0.2764], ["O", 0.4096, 0.4551, 0.9375], ["O", 0.5365, 0.9751, 0.8839], ["O", 0.6192, 0.3902, 0.395], ["O", 0.4774, 0.3188, 0.5782], ["O", 0.5169, 0.7356, 0.8457], ["O", 0.0926, 0.6431, 0.116], ["Sc", 0.625, 0.2163, 0.693], ["Sc", 0.6999, 0.6625, 0.1313], ["Sc", 0.3671, 0.9636, 0.5179], ["Sc", 0.9289, 0.6179, 0.5272], ["O", 0.0001, 0.1653, 0.5622], ["O", 0.8715, 0.8702, 0.9015], ["O", 0.6718, 0.5193, 0.751], ["Sc", 0.8982, 0.8299, 0.3125], ["O", 0.1885, 0.2116, 0.0336], ["Sc", 0.986, 0.7979, 0.7781], ["Sc", 0.65, 0.2102, 0.3383], ["O", 0.8996, 0.4159, 0.8335], ["O", 0.4541, 0.5241, 0.7132], ["O", 0.3021, 0.1351, 0.5657], ["O", 0.7759, 0.5132, 0.2175], ["Sc", 0.9587, 0.5324, 0.1958], ["Ge", 0.1902, 0.0543, 0.0674], ["O", 0.3138, 0.6737, 0.0144], ["Sc", 0.2939, 0.4493, 0.7677], ["Sc", 0.1805, 0.2068, 0.6904], ["Ge", 0.1704, 0.6204, 0.9774], ["O", 0.8269, 0.9772, 0.1735], ["O", 0.2561, 0.644, 0.7204], ["Sc", 0.3999, 0.5452, 0.1378], ["Sc", 0.676, 0.7904, 0.5082], ["O", 0.7875, 0.1539, 0.4346], ["Sc", 0.544, 0.5561, 0.8793], ["O", 0.1887, 0.0927, 0.2295], ["O", 0.2649, 0.3213, 0.395], ["Sc", 0.591, 0.4698, 0.586], ["Sc", 0.1117, 0.4048, 0.4694], ["O", 0.7487, 0.5961, 0.4719], ["O", 0.4606, 0.1599, 0.3698], ["O", 0.7895, 0.1517, 0.7469], ["Sc", 0.8908, 0.2964, 0.6704], ["Ge", 0.8151, 0.1298, 0.1101], ["O", 0.6581, 0.8353, 0.0475], ["O", 0.5468, 0.2393, 0.8585], ["Ge", 0.5358, 0.9497, 0.7229], ["O", 0.0256, 0.214, 0.7944], ["O", 0.1914, 0.3728, 0.6326], ["Sc", 0.4514, 0.7467, 0.3586], ["Ge", 0.5681, 0.1198, 0.9559], ["Sc", 0.4495, 0.8033, 0.0145], ["Ge", 0.1944, 0.6976, 0.5873], ["Ge", 0.8138, 0.5444, 0.8122], ["Sc", 0.1549, 0.6584, 0.3055], ["O", 0.711, 0.8026, 0.2985], ["O", 0.0053, 0.97, 0.7304], ["O", 0.9879, 0.0169, 0.3637], ["O", 0.3194, 0.3847, 0.1448], ["Ge", 0.1584, 0.9673, 0.3314], ["O", 0.5286, 0.8825, 0.4609], ["O", 0.157, 0.4828, 0.9031], ["Sc", 0.911, 0.0728, 0.8521], ["O", 0.7168, 0.0842, 0.9902], ["O", 0.8749, 0.7268, 0.1429], ["O", 0.0685, 0.9791, 0.0093], ["O", 0.0207, 0.3918, 0.105], ["Ge", 0.9414, 0.1666, 0.4117], ["O", 0.3941, 0.889, 0.6906], ["O", 0.1422, 0.5897, 0.4872], ["O", 0.8577, 0.8406, 0.4952], ["O", 0.963, 0.6602, 0.3508], ["Sc", 0.0002, 0.8174, 0.0566], ["O", 0.327, 0.6503, 0.267], ["O", 0.3211, 0.9296, 0.3345], ["Sc", 0.9961, 0.9569, 0.5554], ["O", 0.7606, 0.2422, 0.2002], ["O", 0.113, 0.4829, 0.2925], ["O", 0.5392, 0.6557, 0.5285], ["O", 0.6088, 0.053, 0.2352], ["O", 0.0858, 0.7361, 0.9087], ["O", 0.7226, 0.3429, 0.6195]]}, "structure_after_r2scan": {"lattice_angstrom": [[11.119, 0.031, -0.101], [0.031, 10.919, -0.095], [-0.101, -0.095, 11.199]], "sites_fractional": [["O", 0.8806, 0.6603, 0.7199], ["Sc", 0.4228, 0.0331, 0.2202], ["O", 0.7518, 0.6267, 0.9379], ["O", 0.0576, 0.77, 0.6091], ["Ge", 0.6652, 0.9145, 0.1897], ["Ge", 0.3776, 0.2457, 0.4743], ["Ge", 0.6824, 0.5265, 0.3464], ["Sc", 0.7054, 0.8047, 0.877], ["Sc", 0.3515, 0.2925, 0.9892], ["Sc", 0.4362, 0.6974, 0.6725], ["O", 0.0891, 0.8435, 0.2502], ["O", 0.6547, 0.849, 0.6973], ["O", 0.5368, 0.0681, 0.6273], ["O", 0.0184, 0.2781, 0.3426], ["O", 0.3212, 0.9677, 0.0646], ["O", 0.3184, 0.7569, 0.5105], ["O", 0.1649, 0.9505, 0.4897], ["Sc", 0.033, 0.3259, 0.9451], ["O", 0.9524, 0.4426, 0.5557], ["O", 0.5397, 0.626, 0.0511], ["O", 0.4677, 0.1635, 0.063], ["O", 0.286, 0.2661, 0.8199], ["O", 0.4966, 0.8556, 0.1931], ["Sc", 0.1598, 0.3204, 0.2156], ["O", 0.9272, 0.1773, 0.0105], ["O", 0.5643, 0.6088, 0.2759], ["O", 0.4109, 0.4533, 0.9399], ["O", 0.5346, 0.9781, 0.8827], ["O", 0.6224, 0.3924, 0.3963], ["O", 0.482, 0.3153, 0.5735], ["O", 0.5138, 0.7332, 0.8489], ["O", 0.0943, 0.6414, 0.1206], ["Sc", 0.6298, 0.2133, 0.6875], ["Sc", 0.7007, 0.6618, 0.1312], ["Sc", 0.3664, 0.9604, 0.5179], ["Sc", 0.9311, 0.6212, 0.5273], ["O", 0.0017, 0.1663, 0.5621], ["O", 0.8717, 0.871, 0.8984], ["O", 0.6706, 0.5357, 0.7444], ["Sc", 0.8975, 0.8315, 0.314], ["O", 0.1845, 0.2116, 0.0342], ["Sc", 0.9916, 0.7981, 0.7805], ["Sc", 0.6503, 0.2123, 0.3346], ["O", 0.8973, 0.4178, 0.8318], ["O", 0.4536, 0.5178, 0.7146], ["O", 0.3017, 0.1352, 0.5606], ["O", 0.7751, 0.5141, 0.2215], ["Sc", 0.957, 0.5349, 0.1988], ["Ge", 0.1871, 0.0539, 0.0692], ["O", 0.3136, 0.6738, 0.0185], ["Sc", 0.2944, 0.4472, 0.7694], ["Sc", 0.1801, 0.2028, 0.6904], ["Ge", 0.1706, 0.617, 0.9847], ["O", 0.8271, 0.9773, 0.1709], ["O", 0.2583, 0.6441, 0.72], ["Sc", 0.4031, 0.5444, 0.1377], ["Sc", 0.6758, 0.7906, 0.5123], ["O", 0.7865, 0.158, 0.435], ["Sc", 0.5464, 0.5511, 0.8796], ["O", 0.1825, 0.0939, 0.2297], ["O", 0.2644, 0.323, 0.3954], ["Sc", 0.5904, 0.4687, 0.5847], ["Sc", 0.1108, 0.4024, 0.471], ["O", 0.7513, 0.6033, 0.4702], ["O", 0.4608, 0.1632, 0.3648], ["O", 0.7938, 0.1473, 0.7404], ["Sc", 0.8932, 0.2978, 0.6707], ["Ge", 0.8157, 0.1307, 0.1073], ["O", 0.6565, 0.8359, 0.0466], ["O", 0.5606, 0.2438, 0.8512], ["Ge", 0.5307, 0.9497, 0.7251], ["O", 0.0266, 0.2151, 0.7949], ["O", 0.1912, 0.3704, 0.6345], ["Sc", 0.4508, 0.7448, 0.3567], ["Ge", 0.5699, 0.1266, 0.9515], ["Sc", 0.4496, 0.8015, 0.0147], ["Ge", 0.1966, 0.6977, 0.5878], ["Ge", 0.813, 0.549, 0.8086], ["Sc", 0.1565, 0.6579, 0.3089], ["O", 0.713, 0.8036, 0.2951], ["O", 0.011, 0.9712, 0.7318], ["O", 0.9857, 0.0149, 0.366], ["O", 0.314, 0.3873, 0.1456], ["Ge", 0.1573, 0.9682, 0.3316], ["O", 0.5279, 0.8808, 0.4593], ["O", 0.1607, 0.477, 0.9088], ["Sc", 0.9131, 0.0725, 0.8507], ["O", 0.7164, 0.0843, 0.9882], ["O", 0.8758, 0.7225, 0.1426], ["O", 0.0675, 0.9764, 0.008], ["O", 0.0191, 0.3933, 0.1058], ["Ge", 0.9397, 0.1669, 0.4128], ["O", 0.3911, 0.8867, 0.69], ["O", 0.1418, 0.5883, 0.4883], ["O", 0.8573, 0.8421, 0.4969], ["O", 0.9649, 0.6634, 0.3525], ["Sc", 0.9986, 0.8156, 0.0593], ["O", 0.3261, 0.6473, 0.2663], ["O", 0.3202, 0.9317, 0.3339], ["Sc", 0.9979, 0.9559, 0.5575], ["O", 0.7603, 0.2431, 0.1995], ["O", 0.1095, 0.4817, 0.2957], ["O", 0.5386, 0.6522, 0.5295], ["O", 0.607, 0.055, 0.232], ["O", 0.0832, 0.7303, 0.9141], ["O", 0.7248, 0.3468, 0.6242]]}, "run_times": ["r²SCAN and HSE06 on the channel's crystal in our DFT code (4 atoms): 11 s on 16 vCPUs (Intel Xeon).", "melt and quench of the insulator on the channel with PET-MAD, 10 runs (291 atoms): 584 to 1,786 s each on 16 vCPUs (AMD EPYC, Intel Xeon).", "r²SCAN relaxation of the stack in our DFT code, 10 runs (381 atoms): 307 to 1,155 s each on 16 vCPUs (AMD EPYC, Intel Xeon).", "melt, quench and vibrations of the glass with PET-MAD, on its energy's gradient, 6 runs (106 atoms): 1,898 to 2,039 s each on 4 vCPUs (Intel Xeon).", "r²SCAN relaxation of the glass in our DFT code, 6 runs (106 atoms): 82 to 439 s each on 16 vCPUs (AMD EPYC, Intel Xeon).", "levels of the glass in our DFT code, once with HSE06 and twice with dielectric-dependent PBE0, 6 runs (106 atoms): 252 to 472 s each on 16 vCPUs (AMD EPYC, Intel Xeon)."]}